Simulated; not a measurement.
{"formula": "LiNiOF2", "space_group": "P2_1/c", "property": "electric field gradients and quadrupole couplings", "method": {"name": "r²SCAN+U (U = 2.4 eV on Ni)", "program": "our DFT code", "known_error": "In our tests on 74 crystals, none a known magnet or with a U, 83 quadrupole couplings lay typically 10% from the measured ones, but small ones can be far off, and in four salts with nearly degenerate d orbitals Fe's Mössbauer splittings were mostly 1.6 to 3 times too large."}, "notes": ["The gradients are for atoms at rest. Vzz is the tensor's principal value of largest size. A coupling is the size of eQVzz/h, for the isotope's tabulated quadrupole moment Q (Stone, IAEA, INDC(NDS)-0833, 2021). A site's number counts its element's sites in the structure's order.", "The gradients are those of the magnetic state, whose order, uneven filling of the orbitals or slight distortion can give a site a gradient or an asymmetry that the structure's symmetry forbids. Where it makes a site's atoms differ, the largest is given. An NQR line leaves out the hyperfine field of that order, which would split it.", "The remaining notes are on the crystal's structure and ground state.", "In our tests on five chlorides and bromides, the gap in r²SCAN with a U was up to 1.5 eV too narrow. We have tested no fluoride, whose gap may be several eV too narrow.", "r²SCAN+U can choose the wrong magnetic order, or give one to a crystal that really has none."], "caution": "Some of these results are doubtful; see the notes after them.", "structure": {"cell": {"a": 4.924, "b": 4.886, "c": 9.222, "beta": 120.21}, "sites": [["Li", "4e", 0.2244, 0.0357, 0.7582], ["Ni", "2a", 0, 0, 0], ["Ni", "2d", 0.5, 0, 0.5], ["O", "4e", 0.4381, 0.1022, 0.0375], ["F", "4e", 0.1429, 0.0835, 0.2462], ["F", "4e", 0.2292, 0.6414, 0.0856]], "relaxed_in": "r²SCAN+U (U = 2.4 eV on Ni)", "starting_structure": "a calculated one from the Alexandria database"}, "values": {"sites": {"Li": {"Vzz_1e21_V_per_m2": -0.108, "asymmetry": 0.87, "Vzz_axis": "at 54° to its shortest bond (to F)", "isotope": "7Li", "quadrupole_coupling_size_MHz": 0.105, "highest_NQR_line_MHz": 0.058}, "Ni1": {"Vzz_1e21_V_per_m2": -3.43, "asymmetry": 0.79, "isotope": "61Ni", "quadrupole_coupling_size_MHz": 13.4, "highest_NQR_line_MHz": 7.38}, "Ni2": {"Vzz_1e21_V_per_m2": 6.94, "asymmetry": 0.78, "isotope": "61Ni", "quadrupole_coupling_size_MHz": 27.2, "highest_NQR_line_MHz": 14.9}, "O": {"Vzz_1e21_V_per_m2": 29.7, "asymmetry": 0.25, "isotope": "17O", "quadrupole_coupling_size_MHz": 18.4, "highest_NQR_line_MHz": 5.45}, "F1": {"Vzz_1e21_V_per_m2": 7.84, "asymmetry": 0.12}, "F2": {"Vzz_1e21_V_per_m2": -8.35, "asymmetry": 0.96}}}, "ground_state": {"method": "r²SCAN+U", "program": "our DFT code", "energy_above_hull_meV_per_atom": 121, "magnetic_order": "antiferromagnetic"}, "notes_on_the_results": {"notes": ["The gradient at Ni1 and Ni2 is less sure than the known error says. In our repeats of gradients over 0.3 × 10²¹ V/m² that passed our other checks, our DFT code's and VASP's sizes differed by over a quarter at 17 of 48 sites of Ni and 12 of 44 of Ir, against 4% of all others.", "Where the asymmetry is near 1, Vzz's sign and axis say little."]}, "run_times": {"this_property": ["Our DFT code, r²SCAN+U single point with electric field gradients (40 atoms, 96 k-points, spin-polarised): 96 s on 16 vCPUs (Intel Xeon)."]}}